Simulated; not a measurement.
{"formula": "HfFe3Si2", "space_group": "C2/m", "property": "altermagnetism and spin splitting", "method": {"name": "r²SCAN", "program": "dft", "known_error": "Its classing of a given order agreed with a second analysis for all 137 antiferromagnets in our tests, so it is as sure as the calculated order and structure."}, "notes": ["These values belong to the calculated collinear order, which may well not be the real one, and another order would have others.", "In the calculated order, spins are parallel out to 2.65 Å, and opposed in all of the Fe4–Fe4 pairs at 2.83 Å and in none of the Fe2–Fe5 pairs at 2.87 Å. An element's sites are numbered as they come in the structure. The real crystal's pattern can be another.", "The values leave out spin–orbit coupling.", "The remaining notes are on the crystal's structure and ground state.", "r²SCAN puts the magnetic metals Cr, Fe and Co too low in energy beside many of their compounds, so one that has been made can seem unstable, most of all where that element is among its competing phases.", "r²SCAN can give a metal moments that are too large, or that the real one lacks, and can choose the wrong order."], "structure": {"cell": {"a": 15.457, "b": 3.814, "c": 8.718, "beta": 109.14}, "sites": [["Hf", "2a", 0, 0, 0], ["Hf", "4i", 0.1543, 0, 0.7288], ["Fe", "2d", 0, 0.5, 0.5], ["Fe", "4i", 0.0427, 0, 0.3637], ["Fe", "4i", 0.2049, 0, 0.4003], ["Fe", "4i", 0.3207, 0, 0.0225], ["Fe", "4i", 0.3736, 0, 0.7896], ["Si", "4i", 0.2018, 0, 0.1268], ["Si", "4i", 0.3581, 0, 0.5119], ["Si", "4i", 0.4633, 0, 0.208]], "relaxed_in": "r²SCAN", "starting_structure": "a guess, made by putting other elements into a known structure and scaling its cell"}, "values": {"is_altermagnet": false, "largest_spin_moment_within_a_sphere_μB": 2.54}, "ground_state": {"method": "r²SCAN", "program": "dft", "energy_above_hull_meV_per_atom": 54, "magnetic_order": "antiferromagnetic"}, "notes_on_the_results": {"notes": ["It isn't an altermagnet, since a translation takes one spin's atoms to the other's, which makes the two spins' bands the same at every k-point. None of the orders that were searched is one."]}}